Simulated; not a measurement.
{"formula": "OsCl4", "space_group": "Cmmm", "property": "electronic permittivity and Born charges", "method": {"name": "HSE06 perturbation theory, with the ions held, on the structure from r²SCAN+rVV10, in its magnetic order", "program": "dft", "known_error": "In our tests of HSE06 on 15 magnetic insulators, beside four in which it gave no value or didn't finish, the electronic permittivity was typically 6% from the measured one, and no crystal's mean error was much over 10%, except in two compounds of Eu, whose values were 20 and 51% too high, but no tested crystal was made of layers or chains or had a moment on a 4d or 5d metal."}, "notes": ["The indices and the reflectance, at normal incidence, hold well below the gap and above the vibrations, and the polarisability is by Clausius and Mossotti's relation. A single permittivity is a mean over directions, and the single index and the reflectance follow from the mean electronic permittivity. The principal indices are listed lowest first, and the birefringence is their spread.", "Tensors have x along a and y in the plane of a and b, and a Born tensor is that of the atom at its site's listed position, with a row for each direction of the field. An element's sites are numbered in the structure's order.", "The structure's stability wasn't tested in HSE06.", "The values leave out spin–orbit coupling.", "The remaining notes are on the crystal's structure and ground state.", "Without a U, the gap in r²SCAN+rVV10 of a compound with moments on an open d shell can be several times too narrow.", "The magnetic orders were compared without spin–orbit coupling, which is strong on Os, and can change which is lowest.", "r²SCAN+rVV10 can choose the wrong magnetic order, or give one to a crystal that really has none."], "caution": "Some of these results are doubtful; see the notes after them.", "values": {"electronic_permittivity": 4.37, "refractive_index": 2.09, "principal_refractive_indices": [1.816, 2.153, 2.274], "birefringence": 0.458, "reflectance_below_the_gap": 0.124, "electronic_polarisability_Å3_per_formula_unit": 14.7, "electronic_permittivity_tensor": [[4.64, 0, 0], [0, 3.3, 0], [0, 0, 5.17]], "born_charges_e": [{"site": "Os", "mean": 3.29, "tensor": [[4.07, 0, 0], [0, 1.35, 0], [0, 0, 4.44]]}, {"site": "Cl1", "mean": -0.89, "tensor": [[-2.03, 0, 0], [0, -0.25, 0], [0, 0, -0.4]]}, {"site": "Cl2", "mean": -0.75, "tensor": [[-0.01, 0, 0], [0, -0.42, 0], [0, 0, -1.82]]}]}, "structure": {"cell": {"a": 7.949, "b": 8.169, "c": 3.585}, "sites": [["Os", "2a", 0, 0, 0], ["Cl", "4g", 0.2846, 0, 0], ["Cl", "4j", 0, 0.1911, 0.5]], "relaxed_in": "r²SCAN+rVV10", "starting_structure": "a calculated one from the Materials Project"}, "ground_state": {"method": "r²SCAN+rVV10", "program": "dft", "energy_above_hull_meV_per_atom": 0, "magnetic_order": "antiferromagnetic"}, "notes_on_the_results": {"notes": ["Where the gap without exact exchange is narrow or closed, as it is here, HSE06's electronic permittivity can be far off.", "The remaining notes are on the crystal's structure and ground state.", "Learned potentials relaxed some other structures of this formula and put them higher, and DFT didn't calculate them, so one may still be lower.", "By the formula's charges, its Os has four 5d electrons, and in an octahedron spin–orbit coupling usually leaves such an ion with no moment (J = 0). So the real crystal may well have no moments on Os, and no order of them. In our tests K₂OsBr₆ and Ba₂YIrO₆ kept their moments even with the coupling, though both are really non-magnetic (Warzanowski et al., doi:10.1103/PhysRevB.108.125120, 2023; and Hammerath et al., arXiv:1707.06027, 2017)."]}, "run_times": {"this_property": ["HSE06 single point (10 atoms, 32 k-points, spin-polarised): 20 s on 16 vCPUs (AMD EPYC).", "HSE06 DFPT permittivity and Born charges with their ground state (10 atoms, 32 k-points, further k-points of its own for the field's response, spin-polarised): 1.8 min on 32 vCPUs (AMD EPYC).", "Together these used 62 vCPU-minutes."]}}